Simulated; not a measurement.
{"formula": "C13H15CuN3O5", "space_group": "Pc", "property": "refractive index and optical absorption", "method": {"name": "r²SCAN+rVV10 by independent particles, moved to HSE06's gap, without excitons, local fields, phonons or spin–orbit coupling", "program": "dft", "known_error": "We have no test on magnets, and in our tests on 54 other crystals with direct gaps over 1.2 eV, it missed the refractive index measured below the gap by 3% on average."}, "notes": ["The onsets share the error of HSE06's gap. In our tests on nine magnetic oxides of copper, HSE06's gap was always wider than the measured one, by 1.4 eV on average.", "Coordinates of k are in the reciprocal axes of the conventional cell.", "The remaining notes are on the crystal's structure and ground state.", "r²SCAN binds monovalent Cu in oxides too weakly against divalent Cu and the metal, by about 0.1 eV for each Cu atom in our test against measurement. So it makes Cu₂O unstable against CuO and Cu, though the real one is stable.", "Without a U, the gap in r²SCAN+rVV10 of a compound with moments on an open d shell can be several times too narrow.", "r²SCAN+rVV10 can choose the wrong magnetic order, or give one to a crystal that really has none."], "caution": "Some of these results are doubtful; see the notes after them.", "structure": {"cell": {"a": 8.845, "b": 7.796, "c": 10.399, "beta": 103.75}, "sites": [["N", "2a", 0, 0.0941, 0], ["N", "2a", 0.1946, 0.2425, 0.9236], ["N", "2a", 0.5784, 0.1162, 0.4353], ["H", "2a", -0.0513, 0.3961, 0.13], ["H", "2a", 0.078, 0.4527, 0.7262], ["H", "2a", 0.0416, 0.0303, 0.1971], ["H", "2a", 0.1501, 0.2564, 0.383], ["H", "2a", 0.3265, 0.2505, 0.6088], ["H", "2a", 0.3995, 0.2983, 0.0609], ["H", "2a", 0.4346, 0.4245, 0.8375], ["H", "2a", 0.538, 0.0824, 0.2338], ["H", "2a", 0.594, 0.4441, 0.4108], ["H", "2a", 0.6048, 0.1638, 0.6349], ["H", "2a", 0.5873, 0.4583, 0.7545], ["H", "2a", 0.7667, 0.1847, 0.1897], ["H", "2a", 0.8738, 0.2502, 0.3249], ["H", "2a", 0.883, 0.4567, 0.7364], ["H", "2a", 0.9763, 0.1766, 0.8077], ["Cu", "2a", 0.7923, 0.0204, 0.4575], ["C", "2a", 0.0543, 0.1723, 0.9056], ["C", "2a", 0.0894, 0.0928, 0.1229], ["C", "2a", 0.2349, 0.17, 0.1528], ["C", "2a", 0.2843, 0.2414, 0.0465], ["C", "2a", 0.2703, 0.2156, 0.3971], ["C", "2a", 0.3306, 0.1702, 0.2891], ["C", "2a", 0.3684, 0.2133, 0.523], ["C", "2a", 0.4859, 0.1207, 0.3137], ["C", "2a", 0.5227, 0.1639, 0.5389], ["C", "2a", 0.5603, 0.4416, 0.8507], ["C", "2a", 0.6418, 0.2883, 0.9245], ["C", "2a", 0.9216, 0.3475, 0.5566], ["C", "2a", 0.9587, 0.474, 0.6689], ["O", "2a", 0.6439, 0.2701, 0.0442], ["O", "2a", 0.7021, 0.1822, 0.8571], ["O", "2a", 0.8367, 0.1458, 0.2722], ["O", "2a", 0.8728, 0.2005, 0.5852], ["O", "2a", 0.9411, 0.3891, 0.4459]], "relaxed_in": "r²SCAN+rVV10", "starting_structure": "a measured one from the Crystallography Open Database"}, "values": {"refractive_index_at_long_wavelengths": 1.67, "electronic_permittivity": 2.77, "refractive_index_at_589_nm": 1.69, "refractive_index_at_589_nm_by_polarisation": {"along b": 1.58, "at 16° from a": 1.7, "at 30° from c": 1.79}, "birefringence_at_long_wavelengths": 0.195, "birefringence_at_589_nm": 0.21, "abbe_number": 36, "onset_of_direct_absorption_at_1_per_μm_eV": 3.99, "onset_above_band_gap_eV": 0.03, "onset_of_direct_absorption_at_10_per_μm_eV": 5.65, "direct_absorption_at_589_nm_per_μm": 0, "efficiency_of_an_ideal_solar_cell_0.5_μm_thick_by_direct_absorption_percent": 0.0}, "ground_state": {"method": "r²SCAN+rVV10", "program": "dft", "energy_above_hull_meV_per_atom": 196, "magnetic_order": "antiferromagnetic", "kind_of_order_is_decided_in_this_method": false}, "notes_on_the_results": {"notes": ["Every transition is moved up by 2.13 eV, which makes the least direct gap 3.99 eV, as in HSE06. The band gap in HSE06 is 3.96 eV, and without phonons nothing is absorbed between the two.", "The transition across r²SCAN+rVV10's least direct gap, at the zone-boundary point k = (0, 0, 0.5), is forbidden or nearly so: its Kane energy 2|p|²/m is under 0.01 eV. The first transition at that point whose mean Kane energy is 1 eV or more lies 2.49 eV higher.", "Some polarisation reaches 1 per μm at 3.99 eV, but from 4.03 to 4.54 eV none does, and only at 4.91 eV do they all. The first polarisation lies at 36° from a and the last at 5° from a, 42° apart. In between, the strongest absorption falls back to 0.00 per μm, at 4.16 eV.", "Up to 11 eV, the mean ε₂, smoothed by 0.1 eV, has peaks of 3.2 at 6.6 eV and 2.4 at 8.5 eV.", "The shift exceeds the gap that it corrects, so the strength of the absorption near the edge is uncertain. Where that absorption is strong, the index is uncertain too, even at long wavelengths. In a magnet one shift for all transitions is crude, and those within an ion's own shell, which colour many such crystals, are missing. Local fields would lower the index and the absorption most for light polarised perpendicular to its chains.", "A weaker band lies below the main absorption, and the onset at 1 per μm may be either's.", "The remaining notes are on the crystal's structure and ground state.", "Its volume ends 6% smaller than in the measured structure from which it began. The calculation leaves out thermal and zero-point expansion.", "The magnetic order is undecided, since the lowest states are too close to rank with confidence.", "The gap depends on the order: in r²SCAN+rVV10 and on the same k-points, another state, with a net moment of 1.0 μB per formula unit, has a gap that is 0.06 eV narrower."]}, "run_times": {"this_property": ["HSE06 single point with band energies (74 atoms, 12 k-points, bands at 6 k-points, spin-polarised): 1.7 min on 32 vCPUs (AMD EPYC).", "r²SCAN+rVV10 single point with independent-particle optics (74 atoms, 60 k-points, 30-point k-mesh for the optics, 304 bands, k·p interpolation between the k-points, spin-polarised): 3.7 min on 16 vCPUs (AMD EPYC).", "r²SCAN+rVV10 single point with independent-particle optics (74 atoms, 60 k-points, 1 k-point for the optics, 95 empty bands, spin-polarised): 5.0 min on 16 vCPUs (AMD EPYC).", "Together these used 3.2 vCPU-hours."]}}